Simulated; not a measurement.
{"formula": "Rh4InBi12", "space_group": "Im-3", "property": "plasma frequency and Fermi velocity", "method": {"name": "r²SCAN+rVV10", "program": "The DFT code and BoltzTraP2 26.3.1", "known_error": "In our tests on 28 metals, its plasma frequencies missed the measured ones by 13% in the median and were mostly too high, most of all in the magnets Fe and FeSn, at 1.7 and 2.6 times the measured."}, "notes": ["BoltzTraP2 interpolated the bands from 518 irreducible k-points. The sums over the Fermi surface are at 300 K, without spin–orbit coupling. The plasma frequency is Drude's, unscreened. All electrons are taken to have one mean free path λ, which isn't calculated. Correlations that make electrons heavier are left out."], "structure": {"cell": {"a": 9.701}, "sites": [["Rh", "8c", 0.25, 0.25, 0.25], ["In", "2a", 0, 0, 0], ["Bi", "24g", 0, 0.1579, 0.3349]], "relaxed_in": "r²SCAN+rVV10", "starting_structure": "a calculated one from the Alexandria database"}, "values": {"plasma_frequency_eV": 2.61, "rms_fermi_velocity_1e5_m_per_s": 4.6, "resistivity_times_mean_free_path_1e-16_ohm_m2": 34.8}, "ground_state": {"method": "r²SCAN+rVV10", "program": "dft", "energy_above_hull_meV_per_atom": 15, "magnetic_order": "none"}, "notes_on_the_results": {"notes": ["On their own k-mesh, these sums have 0.33 states per eV and atom at the Fermi level."]}, "run_times": {"this_property": ["r²SCAN+rVV10 single point with band energies, 9 runs (17 atoms, 5×5×5 k-mesh): from 7 s (bands at 18 k-points) to 87 s (bands at 320 k-points) on 16 vCPUs, summing to 7.2 min.", "BoltzTraP2, band interpolation and Boltzmann transport, 5 runs (17 atoms, 7 bands): from 4 s (18 irreducible k-points) to 8 s (518 irreducible k-points) on 4 vCPUs (AMD EPYC), summing to 27 s.", "Together these used 1.9 vCPU-hours."]}}